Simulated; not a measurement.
{"formula": "CrCo2Ni", "space_group": "R-3m", "property": "Bader charges", "method": {"name": "r²SCAN, with Bader's analysis of the density", "program": "our DFT code", "known_error": "In our tests on over 100 crystals, our DFT code's and VASP's mean charges of an element differed by 0.01 e in the median, and by about 0.3 e at most, in perchlorates, where our DFT code's match a calculation with all the electrons."}, "notes": ["A Bader charge is not an oxidation state: in a salt it's usually smaller, and in an alloy it also counts how the atoms share the space.", "Our own script averages the atoms' charges, and gives any maximum of the density on a bond between two like atoms of a non-metal or metalloid to those atoms.", "Electrons between the atoms, as in an electride, count as an atom's unless the density has a maximum there.", "The remaining notes are on the crystal's structure and ground state.", "r²SCAN puts the magnetic metals Cr, Fe and Co too low in energy beside many of their compounds, so one that has been made can seem unstable, most of all where that element is among its competing phases.", "r²SCAN can give a metal moments that are too large, or that the real one lacks, and can choose the wrong order."], "values": {"mean_charges_e": {"Cr": 0.78, "Co": -0.22, "Ni": -0.35}, "mean_basin_volumes_Å3": {"Cr": 9.9, "Co": 11.4, "Ni": 11.7}}, "structure": {"cell": {"a": 5.016, "c": 18.314}, "sites": [["Cr", "3a", 0, 0, 0], ["Cr", "6c", 0, 0, 0.2213], ["Co", "18h", 0.1612, 0.8388, 0.5541], ["Ni", "9e", 0.5, 0, 0]], "relaxed_in": "r²SCAN", "starting_structure": "a guess, made by putting other elements into another crystal's structure, and relaxing or resizing it with learned potentials"}, "ground_state": {"method": "r²SCAN", "program": "our DFT code", "energy_above_hull_meV_per_atom": 131, "magnetic_order": "ferrimagnetic"}, "run_times": {"this_property": ["Our DFT code, r²SCAN single point with Bader charges (12 atoms, 700 k-points, spin-polarised): 61 s on 16 vCPUs (Intel Xeon)."]}}